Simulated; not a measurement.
{"formula": "BaTi2TeO8", "space_group": "C2/m", "property": "electric field gradients and quadrupole couplings", "method": {"name": "r²SCAN", "program": "dft", "known_error": "In our tests on 74 crystals, 83 quadrupole couplings of various elements lay typically 10% from the measured ones, and within 25% four times in five, though small ones can be far off."}, "notes": ["The gradients are for atoms at rest. Vzz is the tensor's principal value of largest size. A coupling is the size of eQVzz/h, for the isotope's tabulated quadrupole moment Q (Stone, IAEA, INDC(NDS)-0833, 2021). A site's number counts its element's sites in the structure's order.", "Spin–orbit coupling is left out, which can move the gradients at and beside Te. In our tests it moved some heavy elements' by next to nothing, and Bi's in Bi₂Se₃ by over half.", "The remaining notes are on the crystal's structure and ground state.", "In a wide-gap oxide of Ti, V, Nb, Ta, Mo or W, the gap in r²SCAN is typically 0 to 15% below the measured edge of absorption, by our tests."], "values": {"sites": {"Ba": {"Vzz_1e21_V_per_m2": -14.7, "asymmetry": 0.57, "isotope": "137Ba", "quadrupole_coupling_size_MHz": 83.8, "highest_NQR_line_MHz": 44.1}, "Ti": {"Vzz_1e21_V_per_m2": -2.84, "asymmetry": 0.76, "Vzz_axis": "at 13° to its shortest bond (to O)", "isotope": "49Ti", "quadrupole_coupling_size_MHz": 17.0, "highest_NQR_line_MHz": 3.41}, "Te": {"Vzz_1e21_V_per_m2": -4.59, "asymmetry": 0.45}, "O1": {"Vzz_1e21_V_per_m2": 10.6, "asymmetry": 0.09, "isotope": "17O", "quadrupole_coupling_size_MHz": 6.57, "highest_NQR_line_MHz": 1.97}, "O2": {"Vzz_1e21_V_per_m2": -1.6, "asymmetry": 0.21, "isotope": "17O", "quadrupole_coupling_size_MHz": 0.993, "highest_NQR_line_MHz": 0.295}, "O3": {"Vzz_1e21_V_per_m2": 10.6, "asymmetry": 0.12, "isotope": "17O", "quadrupole_coupling_size_MHz": 6.57, "highest_NQR_line_MHz": 1.96}}}, "structure": {"cell": {"a": 8.63, "b": 5.788, "c": 7.704, "beta": 92.5}, "sites": [["Ba", "2a", 0, 0, 0], ["Ti", "4i", 0.3708, 0, 0.7017], ["Te", "2c", 0, 0, 0.5], ["O", "4i", 0.2188, 0, 0.5289], ["O", "4i", 0.3078, 0, 0.907], ["O", "8j", 0.0112, 0.2285, 0.3197]], "relaxed_in": "r²SCAN", "starting_structure": "a calculated one from the Alexandria database"}, "ground_state": {"method": "r²SCAN", "program": "dft", "energy_above_hull_meV_per_atom": 115, "magnetic_order": "none"}, "run_times": {"this_property": ["r²SCAN single point with electric field gradients (12 atoms, 196 k-points): 14 s on 4 vCPUs (AMD EPYC)."]}}